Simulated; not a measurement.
{"formula": "Mg12In6Al", "space_group": "R-3", "property": "electric field gradients and quadrupole couplings", "method": {"name": "r²SCAN", "program": "dft", "known_error": "In our tests on 74 crystals, 83 quadrupole couplings of various elements lay typically 10% from the measured ones, and within 25% four times in five, though small ones can be far off."}, "notes": ["The gradients are for atoms at rest. Vzz is the tensor's principal value of largest size. A coupling is the size of eQVzz/h, for the isotope's tabulated quadrupole moment Q (Stone, IAEA, INDC(NDS)-0833, 2021). A site's number counts its element's sites in the structure's order.", "Spin–orbit coupling is left out, which can move the gradients at and beside In. In our tests it moved some heavy elements' by next to nothing, and Bi's in Bi₂Se₃ by over half."], "caution": "Some of these results are doubtful; see the notes after them.", "structure": {"cell": {"a": 12.94, "c": 9.229}, "sites": [["Mg", "18f", 0.0475, 0.2358, 0.0772], ["Mg", "18f", 0.0591, 0.2361, 0.4216], ["In", "18f", 0.0497, 0.2147, 0.7487], ["Al", "3a", 0, 0, 0]], "relaxed_in": "r²SCAN", "starting_structure": "a calculated one from the Alexandria database"}, "values": {"sites": {"Mg1": {"Vzz_1e21_V_per_m2": -0.41, "asymmetry": 0.75, "isotope": "25Mg", "quadrupole_coupling_size_MHz": 1.97, "highest_NQR_line_MHz": 0.542}, "Mg2": {"Vzz_1e21_V_per_m2": 0.69, "asymmetry": 0.82, "isotope": "25Mg", "quadrupole_coupling_size_MHz": 3.31, "highest_NQR_line_MHz": 0.903}, "In": {"Vzz_1e21_V_per_m2": 6.44, "asymmetry": 0.37, "isotope": "115In", "quadrupole_coupling_size_MHz": 120, "highest_NQR_line_MHz": 19.8}, "Al": {"Vzz_1e21_V_per_m2": 2.67, "asymmetry": 0.0, "Vzz_axis": "along c", "isotope": "27Al", "quadrupole_coupling_size_MHz": 9.48, "highest_NQR_line_MHz": 2.84}}}, "ground_state": {"method": "r²SCAN", "program": "dft", "energy_above_hull_meV_per_atom": 102, "magnetic_order": "none"}, "notes_on_the_results": {"notes": ["By Löwdin's projections, Al's p orbital along the axis of Vzz holds 0.64 electrons, and the two across it 1.00 each on average. These counts move charge from anions to cations, so they compare only between sites with like neighbours, and to about 0.03 electron. In our tests such counts followed large changes of a gradient, but not always those of about 10%.", "At Mg1, Mg2 and In, a coarser mesh of k-points may change the gradient by up to a quarter, or by 0.04 × 10²¹ V/m² where it is small.", "Where the asymmetry is near 1, Vzz's sign and axis say little."]}, "run_times": {"this_property": ["r²SCAN single point with electric field gradients, 2 runs (19 atoms): 13 s (6×6×6 k-mesh) and 37 s (425 k-points) on 16 vCPUs (Intel Xeon).", "r²SCAN single point (19 atoms, 6×6×6 k-mesh): 24 s on 16 vCPUs (Intel Xeon).", "Together these used 20 vCPU-minutes."]}}